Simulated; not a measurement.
{"formula": "C2H7AgN6O", "space_group": "P2_1/c", "property": "orbital make-up of the electronic states", "method": {"name": "r²SCAN+rVV10, with Löwdin's projections of the states", "program": "our DFT code", "known_error": "In our tests on 61 crystals, our DFT code and VASP agreed within 0.05 eV on a centre and 1 point on a share nine times in ten, but another choice of orbitals often changes a share by 10 to 60% of itself, and typically moves a centre by 0.1 eV, or by 0.3 for an early metal's d and 0.7 for a metal's p."}, "notes": ["Our DFT code projects the states on free atoms' orbitals, made orthogonal by Löwdin's method, and our own script averages over energy, so counts and shares are approximate.", "A shell's centre is the mean energy of the middle 80% of its filled states, over all its element's atoms, and its marks are the means around their 10% and 90% points. Its count includes its share of the bonds, so a formally empty shell has one too.", "Energies are from the valence-band top, and states are counted down to −12 eV. A shell may have gaps between its marks, so its centre is a mean and needn't be a level. Weight in a distant band can pull a mark far out, and the centre too.", "The shares of the highest filled and the lowest empty state are means over any states that are degenerate with them. Those within 0.3 eV can differ, since a flatter band nearby can outweigh that state.", "The rest of the states lies in shells that aren't named, such as most elements' outer s, or in no orbital, as between the atoms. Most metals' empty p shells aren't projected on, so their neighbours' counts and shares take in part of that weight.", "The remaining notes are on the crystal's structure and ground state.", "r²SCAN+rVV10 puts Cu's and Ag's filled d levels too high, so such a compound's gap is typically 0.6 to 1.1 eV too narrow, and can close."], "caution": "Some of these results are doubtful; see the notes after them.", "structure": {"cell": {"a": 6.242, "b": 15.451, "c": 6.458, "beta": 104.98}, "sites": [["Ag", "4e", 0.0548, 0.2423, 0.1246], ["C", "4e", 0.4002, 0.0915, 0.8222], ["C", "4e", 0.4327, 0.7368, 0.6157], ["O", "4e", 0.0951, 0.0095, 0.3067], ["N", "4e", 0.2038, 0.6168, 0.505], ["N", "4e", 0.2618, 0.7087, 0.0422], ["N", "4e", 0.3463, 0.6283, 0.0768], ["N", "4e", 0.3812, 0.217, 0.3065], ["N", "4e", 0.4132, 0.65, 0.6118], ["N", "4e", 0.4443, 0.1329, 0.334], ["H", "4e", 0.1515, 0.5296, 0.9267], ["H", "4e", 0.1565, 0.5722, 0.6026], ["H", "4e", 0.2159, 0.0509, 0.3159], ["H", "4e", 0.2113, 0.5866, 0.3666], ["H", "4e", 0.2699, 0.1214, 0.6964], ["H", "4e", 0.3309, 0.074, 0.956], ["H", "4e", 0.4563, 0.0333, 0.7561]], "relaxed_in": "r²SCAN+rVV10", "starting_structure": "a measured one from the Crystallography Open Database"}, "values": {"filled_shells": {"Ag 4d": {"electrons_per_atom": 9.8, "centre_eV": -2.58, "lower_mark_eV": -4.2, "upper_mark_eV": -1.1}, "C 2p": {"electrons_per_atom": 2.6, "centre_eV": -6.19, "lower_mark_eV": -10.4, "upper_mark_eV": -3.1}, "O 2p": {"electrons_per_atom": 5.0, "centre_eV": -4.39, "lower_mark_eV": -8.0, "upper_mark_eV": -2.0}, "N 2p": {"electrons_per_atom": 3.4, "centre_eV": -5.23, "lower_mark_eV": -10.1, "upper_mark_eV": -1.0}, "H 1s": {"electrons_per_atom": 0.5, "centre_eV": -6.6, "lower_mark_eV": -9.2, "upper_mark_eV": -3.2}}, "shares_within_0.3_eV_of_the_valence_band_top_percent": {"N 2p": 55, "Ag 4d": 29, "H 1s": 4, "C 2p": 3, "O 2p": 1, "the rest": 9}, "shares_within_0.3_eV_of_the_conduction_band_bottom_percent": {"N 2p": 83, "C 2p": 2, "H 1s": 1, "Ag 4d": 1, "the rest": 13}, "shares_of_the_highest_filled_state_percent": {"Ag 4d": 49, "N 2p": 34, "C 2p": 2, "the rest": 14}, "shares_of_the_lowest_empty_state_percent": {"N 2p": 83, "H 1s": 1, "C 2p": 1, "the rest": 15}}, "ground_state": {"method": "r²SCAN+rVV10", "program": "our DFT code", "energy_above_hull_meV_per_atom": 274, "magnetic_order": "none"}, "notes_on_the_results": {"notes": ["What a shell has below the lowest energy that is counted, as in the 2s bands of N, O and F, is left out, so its count can be short. That limit may run through a band here, so the marks and centres of C 2p and N 2p may depend on it.", "The remaining notes are on the crystal's structure and ground state.", "Its volume ends 7% smaller than in the measured structure from which it began. The calculation leaves out thermal and zero-point expansion."]}, "run_times": {"this_property": ["Our DFT code, r²SCAN+rVV10 single point with density of states (68 atoms, 48 k-points, 324-point k-mesh for the density of states): 2.0 min on 16 vCPUs (AMD EPYC)."]}}